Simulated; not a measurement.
{"formula": "RbNdO2", "space_group": "R-3m", "property": "effective masses", "method": {"name": "r²SCAN without spin–orbit coupling or phonons, as the bare bands' conductivity masses, averaged over each edge's carriers at 300 K", "program": "Our DFT code and BoltzTraP2 26.3.1", "known_error": "We have no test with 4f electrons in the core, and in our tests against HSE06 with spin–orbit coupling, r²SCAN's mean masses were 8% off for the electrons of 12 semiconductors and 13% off for the holes of nine, which were mostly too light."}, "notes": ["A carrier's mass is the harmonic mean over directions.", "The distance to the next band is the least at one k-point, among the states within 0.1 eV of the edge.", "Real 4f levels, which are left out, can lie within the gap, and then take the place of a band edge.", "Coordinates of k are in the reciprocal axes of the conventional cell.", "The remaining notes are on the crystal's structure and ground state.", "Nd is calculated as trivalent, with its 4f electrons held in the core, so their moment and levels are left out. Its PAW file is pslibrary's, regenerated with an added f projector that was set by agreement with VASP.", "The gap in r²SCAN is usually too narrow, but the 4f levels that are left out, above all Pr's and Tb's, can really lie inside a wide gap, and make the real one narrower still."], "values": {"electron_mass_mₑ": 0.62, "electron_masses_by_direction_mₑ": {"in the ab plane": 0.61, "along c": 0.62}, "electron_density_of_states_mass_mₑ": 1.4, "effective_density_of_conduction_states_at_300_K_per_cm3": 4e+19, "conduction_bottom_at": "zone-boundary point k = (0, 0.5, 1)", "distance_to_the_next_conduction_band_eV": 2.22, "hole_mass_mₑ": 2.7, "hole_masses_by_direction_mₑ": {"in the ab plane": 2.3, "along c": 4.1}, "hole_density_of_states_mass_mₑ": 9.9, "effective_density_of_valence_states_at_300_K_per_cm3": 7.8e+20, "valence_top_at": "Γ", "distance_to_the_next_valence_band_eV": 0.0}, "structure": {"cell": {"a": 3.647, "c": 19.679}, "sites": [["Rb", "3a", 0, 0, 0], ["Nd", "3b", 0, 0, 0.5], ["O", "6c", 0, 0, 0.2275]], "relaxed_in": "r²SCAN", "starting_structure": "a measured one from the Crystallography Open Database"}, "ground_state": {"method": "r²SCAN", "program": "our DFT code", "energy_above_hull_meV_per_atom": 0, "magnetic_order_without_4f_moments": "none"}, "notes_on_the_results": {"notes": ["Two bands meet at the valence top."]}, "run_times": {"this_property": ["Our DFT code, r²SCAN single point with band energies, 5 runs (4 atoms, 196 k-points): from 6 s (bands at 98 k-points) to 9 s (bands at 320 k-points) on 4 vCPUs (AMD EPYC), summing to 41 s.", "BoltzTraP2, band interpolation and Boltzmann transport (4 atoms, 4 bands, 608 irreducible k-points): 10 s on 4 vCPUs (Intel Xeon).", "Together these used 3.4 vCPU-minutes."]}}